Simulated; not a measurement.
{"formula": "Ca2RuF8", "space_group": "C2/m", "property": "electronic permittivity and Born charges", "method": {"name": "HSE06 perturbation theory, with the ions held, on the structure from r²SCAN, in its magnetic order", "program": "dft", "known_error": "In our tests of HSE06 on 15 magnetic insulators, beside four in which it gave no value or didn't finish, the electronic permittivity was typically 6% from the measured one, and no crystal's mean error was much over 10%, except in two compounds of Eu, whose values were 20 and 51% too high, but no tested crystal had a moment on a 4d or 5d metal."}, "notes": ["The indices and the reflectance, at normal incidence, hold well below the gap and above the vibrations, and the polarisability is by Clausius and Mossotti's relation. A single permittivity is a mean over directions, and the single index and the reflectance follow from the mean electronic permittivity. The principal indices are listed lowest first, and the birefringence is their spread.", "Tensors have x along a and y in the plane of a and b, and a Born tensor is that of the atom at its site's listed position, with a row for each direction of the field. An element's sites are numbered in the structure's order.", "The structure's stability wasn't tested in HSE06.", "The remaining notes are on the crystal's structure and ground state.", "r²SCAN can choose the wrong magnetic order, or give one to a crystal that really has none."], "caution": "Some of these results are doubtful; see the notes after them.", "structure": {"cell": {"a": 9.609, "b": 7.253, "c": 4.519, "beta": 109.64}, "sites": [["Ca", "4i", 0.3435, 0, 0.6399], ["Ru", "2a", 0, 0, 0], ["F", "4i", 0.1213, 0, 0.7551], ["F", "4i", 0.4095, 0, 0.1909], ["F", "8j", 0.1356, 0.182, 0.2662]], "relaxed_in": "r²SCAN", "starting_structure": "a guess, made by putting other elements into another crystal's structure, and relaxing or resizing it with learned potentials"}, "values": {"electronic_permittivity": 2.36, "refractive_index": 1.54, "principal_refractive_indices": [1.504, 1.545, 1.559], "birefringence": 0.055, "reflectance_below_the_gap": 0.045, "electronic_polarisability_Å3_per_formula_unit": 11.0, "electronic_permittivity_tensor": [[2.43, 0, 0], [0, 2.26, 0], [0, 0, 2.39]], "born_charges_e": [{"site": "Ca", "mean": 2.53, "tensor": [[2.69, 0, 0.1], [0, 2.39, 0], [-0.04, 0, 2.52]]}, {"site": "Ru", "mean": 3.89, "tensor": [[4.24, 0, -0.37], [0, 3.35, 0], [-0.16, 0, 4.07]]}, {"site": "F1", "mean": -1.08, "tensor": [[-1.77, 0, 0.73], [0, -0.42, 0], [0.81, 0, -1.03]]}, {"site": "F2", "mean": -1.17, "tensor": [[-1.32, 0, 0.06], [0, -0.84, 0], [0.13, 0, -1.35]]}, {"site": "F3", "mean": -1.12, "tensor": [[-0.86, -0.4, -0.35], [-0.38, -1.4, -0.53], [-0.41, -0.51, -1.09]]}]}, "ground_state": {"method": "r²SCAN", "program": "dft", "energy_above_hull_meV_per_atom": 0, "magnetic_order": "antiferromagnetic"}, "notes_on_the_results": {"notes": ["Where the gap without exact exchange is narrow or closed, as it is here, HSE06's electronic permittivity can be far off.", "The remaining notes are on the crystal's structure and ground state.", "Without a U, the gap in r²SCAN of a compound with moments on an open d shell can be several times too narrow.", "The ground state leaves out spin–orbit coupling, which is strong on Ru, and can change or remove the moments, and with them the order and any gap."]}, "run_times": {"this_property": ["HSE06 single point (22 atoms, 36 k-points, spin-polarised): 44 s on 16 vCPUs (AMD EPYC).", "HSE06 DFPT permittivity and Born charges with their ground state (22 atoms, 36 k-points, further k-points of its own for the field's response, spin-polarised): 4.9 min on 32 vCPUs (AMD EPYC).", "Together these used 2.8 vCPU-hours."]}}